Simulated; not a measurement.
{"formula": "Ba7Zr(BO3)6", "space_group": "R-3", "property": "point defect", "of": {"defect": "Si on B's site"}, "method": {"name": "DD-RSH-CAM supercell at one k-point, with the atoms held where r²SCAN left them after a search in PBEsol, and corrected for its size", "program": "VASP 6.6.1, with our DFT code for the band gap and the permittivities, and pydefect 0.10.1 for the correction", "known_error": "Seventeen donors' levels were 0.19 eV from measured ones on average, but the six deeper than 0.1 eV were 0.4 off and the worst 1.7."}, "notes": ["Charges from +1 to −1 were calculated, in a supercell of 64 atoms whose images lie 10.0 Å apart. There, at one mean-value k-point, away from Γ, VASP relaxed ten defect structures with PBEsol, and then, with r²SCAN, the best at each charge that the defect held. A relaxation stops, often at its first step in the second functional, once it is predicted to gain under 4 meV more in the first or 8 meV in the second, and that gain is counted. One that runs out of steps may have up to 50 meV left. The size correction (after Kumagai and Oba) uses a static permittivity of 12.1 to 12.5 by axis.", "VASP then ran DD-RSH-CAM on three of the defect's structures and on the perfect cell, with the atoms held. Those are the states that were stable in r²SCAN or might become so, and the hybrid hasn't tested any other charge. The valence-band top is the perfect cell's highest level, moved by r²SCAN's step from its k-point to the true top, and the gap of 7.8 eV is DD-RSH-CAM's by our DFT code. DD-RSH-CAM's share of exact exchange falls from 100% at short range to 32% at long range, which is the inverse of the crystal's electronic permittivity, and is half way between at 0.3 Å. Where a band edge is made of d levels whose shell isn't full, DD-RSH-CAM's gap can be far too wide: by 1 to 3 eV in the monoxides from MnO to NiO (Liu et al., 2020, J. Phys.: Condens. Matter 32, 015502). In our tests it is 0.7 eV too wide in TiO₂, whose shell is empty, and in LiCoO₂, whose cobalt has no moment, it is 6.5 eV where HSE06 gives 4.2.", "Only the nearest neighbours are listed, so longer bonds may be left out.", "The remaining notes are on the crystal's structure and ground state.", "The gap in r²SCAN is typically 20 to 30% too narrow, by our tests."], "caution": "Some of these results are doubtful; see the notes after them.", "values": {"host_band_gap_eV": 7.83, "stable_charges": null, "transition_levels": [{"charges": "+1/-1", "above_valence_band_eV": null, "below_conduction_band_eV": null}]}, "structure": {"cell": {"a": 13.146, "c": 9.697}, "sites": [["Ba", "3a", 0, 0, 0], ["Ba", "18f", 0.0396, 0.4667, 0.309], ["Zr", "3b", 0, 0, 0.5], ["B", "18f", 0.0583, 0.1952, 0.248], ["O", "18f", -0.0032, 0.7459, 0.7961], ["O", "18f", 0.0382, 0.1495, 0.3839], ["O", "18f", 0.0443, 0.8656, 0.1677]], "relaxed_in": "r²SCAN", "starting_structure": "a guess, made by putting other elements into another crystal's structure, and relaxing or resizing it with learned potentials"}, "ground_state": {"method": "r²SCAN", "program": "our DFT code", "energy_above_hull_meV_per_atom": 0, "magnetic_order": "none"}, "notes_on_the_results": {"notes": ["The study in r²SCAN has these doubts. At a charge of −1, but for the move of the conduction-band bottom to HSE06's, electrons are bound hardly more deeply than in the perfect crystal, if at all, and may lie on the host. So that charge isn't counted. Whether a charge more negative than +1 is stable isn't known, since that turns on an energy that this method can't give. The hybrid ran only on its structures, so a level beside a charge of −1 isn't settled here either.", "As the Fermi level rises through the gap, the defect's charge seems to go from +1 to −1. (+1/−1) isn't settled, and came out 5.95 eV above the valence-band top and 1.88 eV below the conduction-band bottom. It takes more than one electron at once (negative U), and there the charge 0 lies 0.62 eV higher.", "Counting from the valence-band top, the study from r²SCAN's energies, in HSE06's gap of 5.7 eV, has (+1/−1) at 4.39 eV. That puts (+1/−1) 1.35 eV below HSE06's conduction-band bottom. Not all of that study's levels are settled.", "At a charge of +1, it has 4 O at 1.60 to 1.72 Å, where B had 3 O at 1.37 to 1.42 Å, and lies 0.6 Å off the site, and 2 O atoms have moved 0.8 to 0.9 Å towards the defect's site. At a charge of −1, it has 3 O at 1.65 to 1.70 Å, where B had 3 O at 1.37 to 1.42 Å, and lies 0.5 Å off the site.", "At a charge of −1, DD-RSH-CAM leaves a force of 0.7 eV/Å, net of any in the perfect cell, on an atom, so that state might gain up to some tenths of an eV by relaxing."]}, "run_times": {"this_property": ["Our DFT code, r²SCAN DFPT permittivity and Born charges with their ground state (32 atoms, 3×3×3 k-mesh, further k-points of its own for the field's response): 20 s on 16 vCPUs (AMD EPYC).", "Our DFT code, RPA@r²SCAN dielectric matrix at one q-point with its ground state (32 atoms, 1 k-point, 2,018 empty bands, 150 eV screening cutoff): 49 s on 16 vCPUs (AMD EPYC).", "Our DFT code, DD-RSH-CAM single point (32 atoms, 3×3×3 k-mesh): 2.2 min on 16 vCPUs (Intel Xeon).", "Our DFT code, DD-RSH-CAM's screened stand-in single point with band energies (32 atoms, 3×3×3 k-mesh, bands at 1 k-point): 3.4 min on 16 vCPUs (Intel Xeon).", "Our DFT code, r²SCAN single point (32 atoms, 3×3×3 k-mesh): 19 s on 4 vCPUs (Intel Xeon).", "Our DFT code, HSE06 single point with band energies (32 atoms, 3×3×3 k-mesh, bands at 1 k-point): 2.6 min on 16 vCPUs (AMD EPYC).", "Our DFT code, r²SCAN single point with band energies (32 atoms, 54 k-points, bands at 4 k-points): 10 s on 16 vCPUs (AMD EPYC).", "Our DFT code, r²SCAN DFPT Γ-point phonons, permittivity and Born charges with their ground state (32 atoms, 3×3×3 k-mesh, further k-points of its own for the field's response): 58 s on 16 vCPUs (AMD EPYC).", "pydefect, finite-size charge corrections, 12 runs: 2 to 3 s each on 4 vCPUs, summing to 30 s.", "Its runs, timed or not, include those on the perfect crystal, and the semilocal search for the defect's structures."]}}